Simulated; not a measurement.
{"formula": "ZnMnO2", "space_group": "I-42d", "property": "orbital make-up of the electronic states", "method": {"name": "r²SCAN+U (U = 1.7 eV on Mn), with Löwdin's projections of the states", "program": "our DFT code", "known_error": "In our tests on eleven compounds of Cr to Ni, VASP's U, which acts on other orbitals than our DFT code's, gave the d states 1 to 9 points more of the valence edge, in one made the lowest empty state another band's, and moved the d states' centre up by up to 0.4 eV and the anion's p down by up to 0.6 in the five where those were compared, while another choice of orbitals often changes a share by 10 to 60% of itself."}, "notes": ["Our DFT code projects the states on free atoms' orbitals, made orthogonal by Löwdin's method, and our own script averages over energy, so counts and shares are approximate.", "A shell's centre is the mean energy of the middle 80% of its filled states, over all its element's atoms, and its marks are the means around their 10% and 90% points. Its count includes its share of the bonds, so a formally empty shell has one too.", "What a shell has below the lowest energy that is counted, as in the 2s bands of N, O and F, is left out, so its count can be short.", "In our tests against measurement (in arXiv:1505.05245 and arXiv:2007.11150), r²SCAN put the d states of Zn and Cd 1.6 to 3.2 eV too high.", "Energies are from the valence-band top, and states are counted down to −12 eV, or −17 for Zn 3d. A shell may have gaps between its marks, so its centre is a mean and needn't be a level. Weight in a distant band can pull a mark far out, and the centre too.", "The U lowers the filled states of the shell that it acts on and raises the empty ones, so these figures depend on its size.", "The shares of the highest filled and the lowest empty state are means over any states that are degenerate with them. Those within 0.3 eV can differ, since a flatter band nearby can outweigh that state.", "The remaining notes are on the crystal's structure and ground state.", "In our tests on oxides of divalent Mn or Ni, the gap in r²SCAN with a U was mostly too narrow, by up to 1.8 eV.", "r²SCAN+U can choose the wrong magnetic order, or give one to a crystal that really has none."], "caution": "Some of these results are doubtful; see the notes after them.", "values": {"filled_shells": {"Zn 3d": {"electrons_per_atom": 9.9, "centre_eV": -5.0, "lower_mark_eV": -5.9, "upper_mark_eV": -2.6}, "Mn 3d": {"electrons_per_atom": 5.2, "centre_eV": -2.03, "lower_mark_eV": -4.6, "upper_mark_eV": -0.2}, "O 2p": {"electrons_per_atom": 5.3, "centre_eV": -3.37, "lower_mark_eV": -5.8, "upper_mark_eV": -0.6}}, "shares_within_0.3_eV_of_the_valence_band_top_percent": {"O 2p": 46, "Mn 3d": 46, "Zn 3d": 4, "the rest": 3}, "shares_within_0.3_eV_of_the_conduction_band_bottom_percent": {"O 2p": 7, "Mn 3d": 1, "the rest": 92}, "shares_of_the_highest_filled_state_percent": {"O 2p": 51, "Mn 3d": 40, "Zn 3d": 7, "the rest": 2}, "shares_of_the_lowest_empty_state_percent": {"O 2p": 1, "the rest": 98}}, "structure": {"cell": {"a": 4.67, "c": 9.179}, "sites": [["Zn", "4a", 0, 0, 0], ["Mn", "4b", 0, 0, 0.5], ["O", "8d", 0.2356, 0.25, 0.125]], "relaxed_in": "r²SCAN+U (U = 1.7 eV on Mn)", "starting_structure": "a calculated one from the Open Quantum Materials Database"}, "ground_state": {"method": "r²SCAN+U", "program": "our DFT code", "energy_above_hull_meV_per_atom": 15, "magnetic_order": "antiferromagnetic"}, "notes_on_the_results": {"notes": ["The rest of the states lies in shells that aren't named, such as most elements' outer s, or in no orbital, as between the atoms. At the conduction-band bottom it is so large that the named shells are a poor description. Most metals' empty p shells aren't projected on, so their neighbours' counts and shares take in part of that weight."]}, "run_times": {"this_property": ["Our DFT code, r²SCAN+U single point with density of states (8 atoms, 6×6×6 k-mesh, 13×13×13 k-mesh for the density of states, spin-polarised): 30 s on 16 vCPUs (AMD EPYC)."]}}